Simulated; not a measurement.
{"formula": "Nb2V4C3P3", "space_group": "C2/c", "property": "optical response and colour of a metal", "method": {"name": "r²SCAN", "program": "dft", "known_error": "In our tests on 21 metals, its reflectance near 633 nm missed the measured one by 4 percentage points in the median, but by 19 to 28 in copper, TiN and AuAl₂, and in an earlier test by 38 in VN."}, "notes": ["The spectrum is that of independent particles, without local fields or spin–orbit coupling. The free electrons' damping isn't calculated, but taken as 0.1 eV. The transitions between bands are smeared by 0.1 eV, and their lifetimes, which would smooth peaks and dips, are left out.", "A reflectance is a flat surface's at normal incidence, and the colour is that of its mirror reflection in daylight. They and ε are means over polarisations. The film is free-standing and has that mean ε, and the sunlight is AM1.5G. The sphere is far smaller than the wavelength, and a value for a range is a mean over photon energy.", "The lowest plasmon is taken as the first energy at which ε₁ rises through zero with an ε₂ under 2, or under 5 if that zero is sharp. The strongest peak of energy loss can lie far higher. Over 8 eV ε₁ often grazes zero, so the plasmon can be many eV wide, and another zero could have counted. Its energy hasn't been tested against measurement."], "values": {"unscreened_plasma_energy_of_free_electrons_eV": 3.54, "least_unscreened_plasma_energy_over_polarisations_eV": 3.36, "polarisation_of_plasmon_and_onset": "in the direction in which the crystal conducts best", "lowest_plasmon_eV": 22.15, "interband_onset_eV": null, "reflectance_percent": {"450 nm": 47, "550 nm": 51, "633 nm": 52, "650 nm": 53}, "permittivity_at_633_nm": {"ε1": 2.3, "ε2": 21}, "interband_ε2": {"0.5 eV": 52, "0.75 eV": 43, "1 eV": 37, "1.25 eV": 29, "1.5 eV": 27, "2 eV": 20, "3 eV": 15, "5 eV": 12}, "colour_CIELAB": {"L*": 77, "a*": 0, "b*": 4, "C*": 4}, "sunlight_absorbed_by_an_opaque_piece_percent": 44, "daylight_through_a_10_nm_film_percent": 24, "width_of_hyperbolic_range_eV": 0.0, "absorption_of_a_small_sphere_in_water_um2_per_um3": {"400 to 700 nm": 12, "700 to 1350 nm": 5.0}, "mean_interband_ε2_from_800_to_2500_nm": 36}, "structure": {"cell": {"a": 9.454, "b": 5.456, "c": 11.548, "beta": 105.78}, "sites": [["Nb", "8f", 0.0496, 0.0835, 0.8969], ["V", "8f", 0.1156, 0.4193, 0.0961], ["V", "8f", 0.2168, 0.4152, 0.4038], ["C", "4c", 0.25, 0.25, 0], ["C", "8f", 0.0858, 0.2579, 0.5], ["P", "4e", 0, 0.5617, 0.25], ["P", "8f", 0.1777, 0.0945, 0.2502]], "relaxed_in": "r²SCAN", "starting_structure": "a calculated one from the Open Quantum Materials Database"}, "ground_state": {"method": "r²SCAN", "program": "dft", "energy_above_hull_meV_per_atom": 48, "magnetic_order": "none"}, "notes_on_the_results": {"notes": ["The free electrons' plasma energy is 3.54 eV (3.8 along c, 3.4 perpendicular to the bc plane and 3.4 along b). The plasmon is given for light polarised in the direction in which the crystal conducts best. That polarisation's ε₁ first rises through zero at 0.79 eV, but with an ε₂ of 50 that is too damped to count as a plasmon. The lowest zero that is sharp, or has little loss, is the plasmon at 22.15 eV.", "For light polarised in the direction in which the crystal conducts best, the ε₂ of the transitions between bands is already over 1 at 0.3 eV, the lowest energy that is looked at, so no onset is given. A clear window, in which it stays under 1 just above the plasmon, is looked for only where the plasmon lies under 5 eV.", "At 633 nm, by axis, ε is −4.1 + 27i nearly perpendicular to the ab plane, 5.1 + 19i along b and 5.8 + 18i at 4° from a. Depending on the polarisation, the reflectance runs from 47 to 61%, a contrast of 14 points.", "The absorption of a small sphere of it in water has no strong, clear peak between 0.5 and 5 eV, but rises to 41 μm² per μm³ by 5 eV. The sphere's plasmon needs ε₁ near −3.5 and a small ε₂.", "From 1.16 eV to 3.79 eV, ε₁ is negative for one polarisation and positive for another, and that is the widest of several such stretches. But to count as hyperbolic it has to be larger in size than ε₂ in both, and no such range is 0.05 eV wide. Within that stretch it comes nearest at 2.72 eV, where ε is −4.5 + 17i perpendicular to the ab plane and 8.3 + 14i along b."]}, "run_times": {"this_property": ["r²SCAN single point with independent-particle optics (24 atoms, 240 k-points, 120-point k-mesh for the optics, 260 bands, k·p interpolation between the k-points): 1.9 min on 16 vCPUs (Intel Xeon)."]}}